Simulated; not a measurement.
{"material": "amorphous Nb₅₈Si₁₉Ti₁₆Ge₇ oxide", "family": "optical oxide films and glasses", "design": {"base": "Nb", "second": "Ge", "second_percent": 7, "third": "Ti", "third_percent": 16, "fourth": "Si", "fourth_percent": 19}, "nominal_atomic_percent": {"Ge": 2.13, "Nb": 17.63, "O": 69.6, "Si": 5.78, "Ti": 4.86}, "method": "The learned potential PET-MAD-S 1.6 cooled 6 melts of about 102 atoms (starting temperature 3400 to 3700 K) at 75 to 81 K/ps, with its pressure corrected to DFT's, to 45% of their starting temperature, and then to 300 K in a few ps. r²SCAN+rVV10 then relaxed each glass's atoms and volume at 0 K. Springs kept the hot anions from pairing. So fast a quench leaves more disorder than a real glass has, and the composition may really crystallise or unmix. VASP then calculated the cells in r²SCAN+rVV10 at one k-point, without spin. A cell counts as relaxed if no force is over 0.15 eV/Å. A learned potential proposes how the ions follow a strain or a field, and directions in which it slides are pinned. That can leave one cell's modulus a fifth too high. The moduli are Voigt's averages, an upper bound. Neighbours are counted within 1.32 times the cation's usual distance to its three nearest anions, and their means are over the cations. The mean bond length averages each kind of bond's median. The formation energy is from the elements' crystals and molecules, whose runs had their own cutoff and k-meshes, with no correction. The electrons' responses are plain r²SCAN's. The spectrum is of independent electrons on a finer mesh, with the empty bands raised by HSE06's shift. Tauc's line is fitted where α is 30,000 to 200,000 per cm, and no gap is given where it ends well below the cells' lowest transitions. The index is at 633 nm, from ε∞ in a finite field, with that spectrum's dispersion.", "check_against_measurements": {"summary": "Against measurements on dense films and bulk glasses of oxides and oxynitrides, this method's mean error, and its root-mean-square error in a change, were: density 1% low and 5% (45 cases); Young's modulus 18% low and 21% (29 cases); index 1% high and 3% (34 cases); dielectric constant κ 3% low and 37% (76 cases); Tauc gap 13% low and 23% (31 cases, and 1 with no value). Over amorphous materials of all sorts, they were 1% high and 2% for 50 bond lengths, and 1% high and 13% for 53 coordination numbers. No formation energy or thermal conductivity was compared.", "properties": {"density": {"bar": "met", "least_change_taken_as_resolved": "12%"}, "Young's modulus": {"bar": "missed, with an error in a change of 21% (23% among films), against a bar of 11% and 64% for predicting no change", "least_change_taken_as_resolved": "26%"}, "refractive index": {"bar": "missed, with an error in a change of 4.1% among films, against a bar of 3.5% and 19% for predicting no change", "least_change_taken_as_resolved": "7%"}, "dielectric constant κ": {"bar": "missed, with an error in a change of 37% (45% among films), against a bar of 15% and 90% for predicting no change", "least_change_taken_as_resolved": "57%"}, "Tauc gap": {"bar": "missed, with an error in a change of 23%, against a bar of 9% and 39% for predicting no change", "least_change_taken_as_resolved": "26%"}, "mean bond length": {"bar": "missed, with an error in a change of 2.7% among films, against a bar of 2% and 22% for predicting no change", "least_change_taken_as_resolved": "4%"}, "mean coordination number": {"bar": "missed, with an error in a change of 13% (15% among films), against a bar of 10% and 69% for predicting no change", "least_change_taken_as_resolved": "17%"}}}, "density_g_per_cm3": {"mean": 3.797, "standard_error": 0.081, "cells": 6}, "youngs_modulus_gpa": {"mean": 72.975, "standard_error": 5.815, "cells": 5}, "refractive_index": {"mean": 2.005, "standard_error": 0.03, "cells": 4}, "static_dielectric_constant": {"mean": 16.806, "standard_error": 1.64, "cells": 4}, "tauc_gap_ev": {"mean": 4.309, "standard_error": 0.12, "cells": 4}, "mean_coordination": {"mean": 5.032, "standard_error": 0.074, "cells": 6}, "mean_bond_length_angstrom": {"mean": 1.878, "standard_error": 0.006, "cells": 6}, "formation_energy_ev_per_atom": {"mean": -2.843, "standard_error": 0.008, "cells": 6}, "reuss_lower_bound_on_youngs_modulus_gpa": 66.484, "neighbours": {"Ge": {"O": {"number": 4.077, "median_distance_angstrom": 1.754}}, "Nb": {"O": {"number": 5.463, "median_distance_angstrom": 1.946}}, "O": {"Ge": {"number": 0.124, "median_distance_angstrom": 1.754}, "Nb": {"number": 1.385, "median_distance_angstrom": 1.946}, "Si": {"number": 0.331, "median_distance_angstrom": 1.627}, "Ti": {"number": 0.357, "median_distance_angstrom": 1.891}}, "Si": {"O": {"number": 4.029, "median_distance_angstrom": 1.627}}, "Ti": {"O": {"number": 5.067, "median_distance_angstrom": 1.891}}}, "spectrum": {"note": "Near and below the gap it includes the defect states that so fast a quench leaves.", "photon_energy_ev": [3.3, 3.8, 4.3, 4.8, 5.3, 5.8, 6.3, 6.8, 7.3], "epsilon_2": [0.0, 0.0, 0.031, 0.757, 2.735, 4.527, 4.98, 4.675, 4.092]}, "notes_on_the_results": {"remarks": ["Cell 4 gave no elastic constants. They came out unstable, which this method's noise can cause.", "HSE06's highest filled and lowest empty levels at Γ, which may be a defect's, lie 4.32, 4.23, 4.50, 4.39 eV apart in the cells. It puts the six levels on each side of the gap 1.11 eV further apart, on average, than r²SCAN does.", "Tauc's line is fitted to the cells' mean r²SCAN spectrum of independent electrons, raised by that much, where α is 30,000 to 200,000 cm⁻¹. α first reaches 10,000 cm⁻¹ at 4.45 eV and 100,000 cm⁻¹ at 4.90 eV.", "The cells' own indices are 2.055, 2.042, 1.998, 1.921, and those cells' mean density is 3.745 g/cm³."]}, "run_times": ["melt and quench on the learned potential PET-MAD-S 1.6 (with VASP's single points, to correct its pressure), 6 runs (102 atoms): 9,951 to 10,671 s each on 4 vCPUs (AMD EPYC).", "r²SCAN+rVV10 relaxation in VASP, 6 runs (102 atoms): 835 to 2,913 s each on 16 vCPUs (AMD EPYC).", "r²SCAN response to a field in VASP, 4 runs (102 atoms): 3,855 to 4,767 s each on 16 vCPUs (AMD EPYC, Intel Xeon).", "r²SCAN+rVV10 force constants in VASP, 4 runs (102 atoms): 1,098 to 3,344 s each on 16 vCPUs (AMD EPYC, Intel Xeon).", "r²SCAN+rVV10 elastic constants in VASP, 5 runs (102 atoms): 2,177 to 3,557 s each on 16 vCPUs (AMD EPYC).", "HSE06 levels in VASP, 4 runs (102 atoms): 298 to 658 s each on 16 vCPUs (AMD EPYC, Intel Xeon).", "r²SCAN optical spectrum in VASP, 4 runs (102 atoms): 1,323 to 2,248 s each on 16 vCPUs (AMD EPYC).", "r²SCAN response to a field in VASP (again, by damped steps, as the Born charges had missed their sum rule), 2 runs (102 atoms): 5,689 to 7,354 s each on 16 vCPUs (AMD EPYC).", "r²SCAN+rVV10 elastic constants in VASP, with no result: 4,360 s on 16 vCPUs (AMD EPYC)."]}